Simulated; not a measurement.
{"pair": "He–Ir", "atomic_numbers": [2, 77], "series": ["Short-range repulsion between He and another atom", "Short-range repulsion between Ir and another atom"], "about": "The energy of two neutral atoms as they're pushed together, over that of the separate atoms in the same method. It sets how an ion scatters and slows in plasma etching, sputtering and implantation. Each value is that of the lowest electronic state found with the nuclei at rest. A real collision can be too fast to stay in that state, and can eject electrons, and in a solid the neighbours change the last few eV.", "method": "All-electron calculations in PySCF, spin-unrestricted, with scalar relativity (spin-free X2C), Gaussian nuclei, density fitting and no spin–orbit coupling. The basis is Dyall's uncontracted all-electron triple-zeta one, to which we added even-tempered diffuse functions, and d and f functions in its gaps. It has no counterpoise correction. Of the functionals, r²SCAN is the main one, and only ωB97M-V has a term for dispersion.", "search": "At each distance r²SCAN searched the spins and the numbers of filled σ, π, δ and φ orbitals, in the like double-zeta basis, with real orbitals and the symmetry C2v. It moved one electron at a time, tried the neighbouring distances' configurations and orbitals, and tried opposite spins on the two atoms. The other methods ranked up to twelve of its configurations within 2 eV of its lowest, in that basis. Its own lowest few and each of theirs were then run in the triple-zeta basis, where each method gives its lowest. They all start from r²SCAN's orbitals, so they can miss a state that it puts higher or lacks, as where Hartree–Fock would part the two spins further, or slide into another of the same symmetry. No solution's stability was tested, so one may be a saddle point, and too high. For each free atom, up to eight within 2 eV were run in every method. A d-block atom was also run from every high-spin filling of its s and d orbitals, and of their hybrids. Under about 100 eV, Hartree–Fock then made a like search of its own for the pair, and gives the lower of its two results. MP2 and CCSD(T) weren't run on that search's states.", "correlated_methods": "CCSD(T) is unrestricted MP2 in the triple-zeta basis, plus the difference between CCSD(T) and MP2 in the double-zeta one, without its highest empty orbitals. For the pair it's the lowest over the configurations that are lowest in r²SCAN, ωB97M-V or MP2. A run with an amplitude over 0.6 has broken down, and isn't counted, for the pair or for an atom. CCSD(T) also needs the same Hartree–Fock determinant in both bases. So under 100 eV it isn't given where a jump in the difference between their MP2 correlation energies suggests otherwise, as at about 0.2% of points. MP2 and CCSD(T) correlate the outer 33 of the 79 electrons, and are given only at distances where a gap still lies between those and the rest. In MP2 tests of four heavy pairs that freeze shallow shells, that raised the repulsion by up to 4% at 20 to 110 eV, and by up to 16% at a few eV.", "formulas": "ZBL, Kr–C and Molière aren't calculations of this pair. They're the general screened Coulomb formulas that simulators of sputtering and implantation use, with the last two on Firsov's screening length, as in SDTrimSP's manual (Mutzke et al., report IPP 2019-02).", "numerical_checks": "A sample of 89 pairs was searched again, about twice as widely. Atoms with open d shells are the hardest to search, and there is one such atom in 39 of those pairs, and two in 14. Of the sample's 1845 distances, the second search was over 0.05 eV lower at 5 (at worst by 0.08 eV, for Mg–La at 2.2 Å, or 4% of its energy of 2.11 eV), and the first at 4 (at worst by 0.12 eV, for Br–Zr at 2 Å, or 7.1% of its energy of -1.67 eV). At 24 test geometries of 12 pairs, a much finer grid, exact integrals on the same density, and dropping fewer nearly dependent functions each moved r²SCAN's repulsion by at most 0.004 eV, and at most 0.7%.", "lab_check": "This sort of pair hasn't been checked against measurements, which we have only for pairs of noble gases. Pairs of noble gases missed our check against 26 curves of 14 pairs, which were fitted to the scattering of fast beams between 1954 and 1974, and mostly come from one review (Leonas, Sov. Phys. Usp. 15, 266 (1973)). At the middles of those curves, from 0.4 to 78 eV, r²SCAN's closest approach is off by a mean 5.4% (the mark was 5%, the signed mean is +3.7% and the worst 13%), CCSD(T)'s by 5.4% and the ZBL formula's by 9.7%. In its changes between pairs, of a mean 0.61 Å, r²SCAN is off by 21% (the mark was a third), with the right sign in 219 of the 222 over 0.1 Å.", "doubts": ["All the methods lack spin–orbit coupling, which is strong in Ir. In rough tests of six pairs with W, Pt, Pb or Bi (smeared r²SCAN without spin, in the double-zeta basis), it raised the repulsion by 8 to 48% at 2 to 5 eV, and moved it by up to 5% near 35 eV, and by at most 0.6% over 200 eV. So the last few eV are probably too low, and the free atom's spin needn't be the real one's.", "Some of these results are doubtful; see the notes after them."], "free_atoms_in_r²SCAN": {"He": {"spin": 0, "highest_filled_level_eV": -16.54}, "Ir": {"spin": 3, "highest_filled_level_eV": -5.71}}, "energies_eV": [{"distance_Å": 0.1, "r²SCAN": 9432.0, "LDA": 9429.8, "PBE0": 9430.6, "ωB97M-V": 9431.1, "Hartree–Fock": 9431.2, "MP2": 9429.2, "CCSD(T)": 9429.7, "ZBL": 10431.3, "Kr–C": 9836.1, "Molière": 9409.2}, {"distance_Å": 0.125, "r²SCAN": 6434.5, "LDA": 6432.0, "PBE0": 6433.1, "ωB97M-V": 6433.6, "Hartree–Fock": 6433.7, "MP2": 6431.6, "CCSD(T)": 6432.2, "ZBL": 7197.6, "Kr–C": 6709.8, "Molière": 6430.1}, {"distance_Å": 0.15, "r²SCAN": 4584.9, "LDA": 4582.8, "PBE0": 4583.7, "ωB97M-V": 4584.1, "Hartree–Fock": 4584.0, "MP2": 4581.9, "CCSD(T)": 4582.4, "ZBL": 5214.7, "Kr–C": 4821.3, "Molière": 4631.1}, {"distance_Å": 0.2, "r²SCAN": 2535.3, "LDA": 2534.2, "PBE0": 2534.7, "ωB97M-V": 2534.9, "Hartree–Fock": 2534.5, "MP2": 2532.1, "CCSD(T)": 2532.7, "ZBL": 3008.1, "Kr–C": 2755.5, "Molière": 2674.7}, {"distance_Å": 0.25, "r²SCAN": 1543.5, "LDA": 1542.3, "PBE0": 1543.0, "ωB97M-V": 1543.3, "Hartree–Fock": 1543.2, "MP2": 1540.5, "CCSD(T)": 1541.2, "ZBL": 1884.0, "Kr–C": 1718.7, "Molière": 1703.6}, {"distance_Å": 0.3, "r²SCAN": 1011.8, "LDA": 1010.3, "PBE0": 1011.5, "ωB97M-V": 1011.8, "Hartree–Fock": 1012.5, "MP2": 1009.3, "CCSD(T)": 1010.1, "ZBL": 1246.8, "Kr–C": 1134.4, "Molière": 1158.7}, {"distance_Å": 0.35, "r²SCAN": 694.8, "LDA": 693.0, "PBE0": 694.6, "ωB97M-V": 694.9, "Hartree–Fock": 696.3, "MP2": 692.6, "CCSD(T)": 693.5, "ZBL": 859.4, "Kr–C": 779.3, "Molière": 825.0}, {"distance_Å": 0.4, "r²SCAN": 489.6, "LDA": 487.9, "PBE0": 489.6, "ωB97M-V": 489.9, "Hartree–Fock": 491.7, "MP2": 487.7, "CCSD(T)": 488.6, "ZBL": 611.5, "Kr–C": 551.8, "Molière": 606.9}, {"distance_Å": 0.45, "r²SCAN": 351.1, "LDA": 349.4, "PBE0": 351.1, "ωB97M-V": 351.4, "Hartree–Fock": 353.3, "MP2": 349.4, "CCSD(T)": 350.3, "ZBL": 446.4, "Kr–C": 400.3, "Molière": 457.2}, {"distance_Å": 0.5, "r²SCAN": 255.6, "LDA": 254.0, "PBE0": 255.6, "ωB97M-V": 255.8, "Hartree–Fock": 257.7, "MP2": 254.0, "CCSD(T)": 254.8, "ZBL": 332.9, "Kr–C": 296.3, "Molière": 350.6}, {"distance_Å": 0.6, "r²SCAN": 140.9, "LDA": 139.3, "PBE0": 140.9, "ωB97M-V": 141.1, "Hartree–Fock": 142.9, "MP2": 139.6, "CCSD(T)": 140.4, "ZBL": 194.7, "Kr–C": 170.3, "Molière": 214.1}, {"distance_Å": 0.7, "r²SCAN": 80.91, "LDA": 79.35, "PBE0": 80.9, "ωB97M-V": 81.15, "Hartree–Fock": 83.04, "MP2": 79.89, "CCSD(T)": 80.63, "ZBL": 119.9, "Kr–C": 103.0, "Molière": 135.3}, {"distance_Å": 0.8, "r²SCAN": 47.49, "LDA": 45.92, "PBE0": 47.47, "ωB97M-V": 47.73, "Hartree–Fock": 49.69, "MP2": 46.72, "CCSD(T)": 47.4, "ZBL": 76.69, "Kr–C": 64.78, "Molière": 87.44}, {"distance_Å": 0.9, "r²SCAN": 27.97, "LDA": 26.44, "PBE0": 27.95, "ωB97M-V": 28.21, "Hartree–Fock": 30.16, "MP2": 27.39, "CCSD(T)": 28.0, "ZBL": 50.54, "Kr–C": 41.96, "Molière": 57.49}, {"distance_Å": 1.0, "r²SCAN": 16.34, "LDA": 14.87, "PBE0": 16.31, "ωB97M-V": 16.54, "Hartree–Fock": 18.43, "MP2": 15.89, "CCSD(T)": 16.42, "ZBL": 34.1, "Kr–C": 27.81, "Molière": 38.28}, {"distance_Å": 1.1, "r²SCAN": 9.434, "LDA": 8.031, "PBE0": 9.398, "ωB97M-V": 9.575, "Hartree–Fock": 11.38, "MP2": 9.07, "CCSD(T)": 9.527, "ZBL": 23.47, "Kr–C": 18.76, "Molière": 25.75}, {"distance_Å": 1.2, "r²SCAN": 5.411, "LDA": 4.08, "PBE0": 5.363, "ωB97M-V": 5.488, "Hartree–Fock": 7.216, "MP2": 5.135, "CCSD(T)": 5.497, "ZBL": 16.43, "Kr–C": 12.83, "Molière": 17.47}, {"distance_Å": 1.3, "r²SCAN": 3.15, "LDA": 1.89, "PBE0": 3.088, "ωB97M-V": 3.156, "Hartree–Fock": 4.8, "MP2": 3.026, "CCSD(T)": 3.232, "ZBL": 11.68, "Kr–C": 8.878, "Molière": 11.94}, {"distance_Å": 1.4, "r²SCAN": 1.947, "LDA": 0.758, "PBE0": 1.872, "ωB97M-V": 1.882, "Hartree–Fock": 3.412, "MP2": 2.024, "CCSD(T)": 2.05, "ZBL": 8.412, "Kr–C": 6.195, "Molière": 8.203}, {"distance_Å": 1.5, "r²SCAN": 1.359, "LDA": 0.246, "PBE0": 1.276, "ωB97M-V": 1.233, "Hartree–Fock": 2.475, "MP2": 1.545, "CCSD(T)": 1.486, "ZBL": 6.136, "Kr–C": 4.354, "Molière": 5.666}, {"distance_Å": 1.6, "r²SCAN": 1.101, "LDA": 0.086, "PBE0": 1.023, "ωB97M-V": 0.938, "Hartree–Fock": 1.792, "MP2": 1.315, "CCSD(T)": 1.244, "ZBL": 4.529, "Kr–C": 3.078, "Molière": 3.932}, {"distance_Å": 1.8, "r²SCAN": 0.599, "LDA": 0.203, "PBE0": 0.59, "ωB97M-V": 0.709, "Hartree–Fock": 1.08, "MP2": 0.768, "CCSD(T)": 0.91, "ZBL": 2.547, "Kr–C": 1.56, "Molière": 1.914}, {"distance_Å": 2.0, "r²SCAN": 0.338, "LDA": 0.044, "PBE0": 0.323, "ωB97M-V": 0.431, "Hartree–Fock": 0.751, "MP2": 0.504, "CCSD(T)": 0.644, "ZBL": 1.486, "Kr–C": 0.802, "Molière": 0.944}, {"distance_Å": 2.2, "r²SCAN": 0.212, "LDA": -0.006, "PBE0": 0.188, "ωB97M-V": 0.295, "Hartree–Fock": 0.567, "MP2": 0.361, "CCSD(T)": 0.454, "ZBL": 0.895, "Kr–C": 0.417, "Molière": 0.47}, {"distance_Å": 2.4, "r²SCAN": 0.126, "LDA": -0.02, "PBE0": 0.109, "ωB97M-V": 0.223, "Hartree–Fock": 0.427, "MP2": 0.272, "ZBL": 0.554, "Kr–C": 0.219, "Molière": 0.236}, {"distance_Å": 2.6, "r²SCAN": 0.077, "LDA": -0.029, "PBE0": 0.061, "ωB97M-V": 0.166, "Hartree–Fock": 0.27, "MP2": 0.165, "CCSD(T)": 0.176, "ZBL": 0.35, "Kr–C": 0.116, "Molière": 0.119}, {"distance_Å": 2.8, "r²SCAN": 0.049, "LDA": -0.031, "PBE0": 0.032, "ωB97M-V": 0.093, "Hartree–Fock": 0.168, "MP2": 0.092, "CCSD(T)": 0.098, "ZBL": 0.225, "Kr–C": 0.061, "Molière": 0.061}], "closest_approach": {"about": "The turning point of a head-on collision with that energy in the centre-of-mass frame, by interpolating each method's energies.", "values": [{"energy_eV": 1, "distance_Å": {"r²SCAN": 1.636, "LDA": 1.371, "PBE0": 1.609, "ωB97M-V": 1.571, "Hartree–Fock": 1.837, "MP2": 1.704, "CCSD(T)": 1.74, "ZBL": 2.155, "Kr–C": 1.933, "Molière": 1.984}, "formulas'_errors_in_%_of_r²SCAN's_distance": {"ZBL": 31.7, "Kr–C": 18.2, "Molière": 21.2}, "of_the_methods_but_Hartree–Fock": {"spread_in_%_of_r²SCAN's_distance": 22.5, "against_ZBL": "all stop the atoms closer together"}}, {"energy_eV": 3, "distance_Å": {"r²SCAN": 1.31, "LDA": 1.242, "PBE0": 1.306, "ωB97M-V": 1.309, "Hartree–Fock": 1.44, "MP2": 1.302, "CCSD(T)": 1.315, "ZBL": 1.742, "Kr–C": 1.607, "Molière": 1.675}, "formulas'_errors_in_%_of_r²SCAN's_distance": {"ZBL": 33.0, "Kr–C": 22.7, "Molière": 27.9}, "of_the_methods_but_Hartree–Fock": {"spread_in_%_of_r²SCAN's_distance": 5.6, "against_ZBL": "all stop the atoms closer together"}}, {"energy_eV": 10, "distance_Å": {"r²SCAN": 1.089, "LDA": 1.065, "PBE0": 1.089, "ωB97M-V": 1.092, "Hartree–Fock": 1.128, "MP2": 1.083, "CCSD(T)": 1.091, "ZBL": 1.347, "Kr–C": 1.267, "Molière": 1.347}, "formulas'_errors_in_%_of_r²SCAN's_distance": {"ZBL": 23.6, "Kr–C": 16.3, "Molière": 23.6}, "of_the_methods_but_Hartree–Fock": {"spread_in_%_of_r²SCAN's_distance": 2.5, "against_ZBL": "all stop the atoms closer together"}}, {"energy_eV": 30, "distance_Å": {"r²SCAN": 0.887, "LDA": 0.877, "PBE0": 0.887, "ωB97M-V": 0.888, "Hartree–Fock": 0.901, "MP2": 0.883, "CCSD(T)": 0.887, "ZBL": 1.034, "Kr–C": 0.981, "Molière": 1.061}, "formulas'_errors_in_%_of_r²SCAN's_distance": {"ZBL": 16.6, "Kr–C": 10.6, "Molière": 19.7}, "of_the_methods_but_Hartree–Fock": {"spread_in_%_of_r²SCAN's_distance": 1.2, "against_ZBL": "all stop the atoms closer together"}}, {"energy_eV": 100, "distance_Å": {"r²SCAN": 0.661, "LDA": 0.658, "PBE0": 0.661, "ωB97M-V": 0.662, "Hartree–Fock": 0.665, "MP2": 0.659, "CCSD(T)": 0.661, "ZBL": 0.74, "Kr–C": 0.706, "Molière": 0.769}, "formulas'_errors_in_%_of_r²SCAN's_distance": {"ZBL": 11.9, "Kr–C": 6.8, "Molière": 16.3}, "of_the_methods_but_Hartree–Fock": {"spread_in_%_of_r²SCAN's_distance": 0.5, "against_ZBL": "all stop the atoms closer together"}}, {"energy_eV": 300, "distance_Å": {"r²SCAN": 0.4745, "LDA": 0.4737, "PBE0": 0.4746, "ωB97M-V": 0.4747, "Hartree–Fock": 0.4757, "MP2": 0.4737, "CCSD(T)": 0.4741, "ZBL": 0.519, "Kr–C": 0.4979, "Molière": 0.531}, "formulas'_errors_in_%_of_r²SCAN's_distance": {"ZBL": 9.3, "Kr–C": 4.9, "Molière": 11.8}, "of_the_methods_but_Hartree–Fock": {"spread_in_%_of_r²SCAN's_distance": 0.2, "against_ZBL": "all stop the atoms closer together"}}, {"energy_eV": 1000, "distance_Å": {"r²SCAN": 0.3015, "LDA": 0.3013, "PBE0": 0.3014, "ωB97M-V": 0.3015, "Hartree–Fock": 0.3016, "MP2": 0.3012, "CCSD(T)": 0.3013, "ZBL": 0.3291, "Kr–C": 0.3163, "Molière": 0.321}, "formulas'_errors_in_%_of_r²SCAN's_distance": {"ZBL": 9.1, "Kr–C": 4.9, "Molière": 6.5}, "of_the_methods_but_Hartree–Fock": {"spread_in_%_of_r²SCAN's_distance": 0.1, "against_ZBL": "all stop the atoms closer together"}}, {"energy_eV": 3000, "distance_Å": {"r²SCAN": 0.1848, "LDA": 0.1847, "PBE0": 0.1848, "ωB97M-V": 0.1848, "Hartree–Fock": 0.1847, "MP2": 0.1847, "CCSD(T)": 0.1847, "ZBL": 0.2003, "Kr–C": 0.1918, "Molière": 0.1886}, "formulas'_errors_in_%_of_r²SCAN's_distance": {"ZBL": 8.4, "Kr–C": 3.8, "Molière": 2.1}, "of_the_methods_but_Hartree–Fock": {"spread_in_%_of_r²SCAN's_distance": 0.1, "against_ZBL": "all stop the atoms closer together"}}]}, "momentum_transfer_cross_section": {"about": "The classical scattering integral of 1 − cos θ over the impact area, at that energy in the centre-of-mass frame, by our own quadrature. A calculated curve counts only where it's positive, so the pair's attraction is left out. The nuclear stopping is the energy that the moving atom loses to one at rest, integrated over the impact area, and so is that area times half its loss in a head-on collision. It's for the elements' mean masses, and leaves out electronic stopping.", "values": [{"energy_eV": 100, "area_Å²": {"r²SCAN": 1.67, "LDA": 1.66, "PBE0": 1.67, "ωB97M-V": 1.67, "Hartree–Fock": 1.69, "MP2": 1.66, "CCSD(T)": 1.67, "ZBL": 2.14, "Kr–C": 1.94, "Molière": 2.31}, "formulas'_errors_in_%_of_r²SCAN's_area": {"ZBL": 28.1, "Kr–C": 16.5, "Molière": 38.1}, "nuclear_stopping": {"He on Ir": {"energy_in_the_laboratory_eV": 102, "eV_Å²": {"r²SCAN": 6.81, "ZBL": 8.73}}, "Ir on He": {"energy_in_the_laboratory_eV": 4902, "eV_Å²": {"r²SCAN": 327.0, "ZBL": 419.0}}}}, {"energy_eV": 300, "area_Å²": {"r²SCAN": 0.906, "LDA": 0.904, "PBE0": 0.906, "ωB97M-V": 0.907, "Hartree–Fock": 0.91, "MP2": 0.902, "CCSD(T)": 0.904, "ZBL": 1.1, "Kr–C": 1.01, "Molière": 1.18}, "formulas'_errors_in_%_of_r²SCAN's_area": {"ZBL": 21.2, "Kr–C": 11.3, "Molière": 29.9}, "nuclear_stopping": {"He on Ir": {"energy_in_the_laboratory_eV": 306, "eV_Å²": {"r²SCAN": 11.1, "ZBL": 13.4}}, "Ir on He": {"energy_in_the_laboratory_eV": 14707, "eV_Å²": {"r²SCAN": 533.0, "ZBL": 646.0}}}}, {"energy_eV": 1000, "area_Å²": {"r²SCAN": 0.398, "LDA": 0.398, "PBE0": 0.398, "ωB97M-V": 0.398, "Hartree–Fock": 0.398, "MP2": 0.397, "CCSD(T)": 0.397, "ZBL": 0.47, "Kr–C": 0.435, "Molière": 0.471}, "formulas'_errors_in_%_of_r²SCAN's_area": {"ZBL": 18.2, "Kr–C": 9.3, "Molière": 18.2}, "nuclear_stopping": {"He on Ir": {"energy_in_the_laboratory_eV": 1021, "eV_Å²": {"r²SCAN": 16.2, "ZBL": 19.2}}, "Ir on He": {"energy_in_the_laboratory_eV": 49023, "eV_Å²": {"r²SCAN": 780.0, "ZBL": 922.0}}}}, {"energy_eV": 3000, "area_Å²": {"r²SCAN": 0.16, "LDA": 0.16, "PBE0": 0.16, "ωB97M-V": 0.16, "Hartree–Fock": 0.16, "MP2": 0.16, "CCSD(T)": 0.16, "ZBL": 0.19, "Kr–C": 0.175, "Molière": 0.175}, "formulas'_errors_in_%_of_r²SCAN's_area": {"ZBL": 18.6, "Kr–C": 9.2, "Molière": 9.2}, "nuclear_stopping": {"He on Ir": {"energy_in_the_laboratory_eV": 3062, "eV_Å²": {"r²SCAN": 19.6, "ZBL": 23.2}}, "Ir on He": {"energy_in_the_laboratory_eV": 147069, "eV_Å²": {"r²SCAN": 940.0, "ZBL": 1120.0}}}}]}, "electronic_states": {"about": "In r²SCAN. The screening is the energy as a share of the bare nuclei's repulsion. The spin is the excess of electrons with one spin over those with the other, or 2S. Where S² is well over S(S + 1), the determinant mixes several spin states, and its spin needn't be the true ground state's. Other methods' spins are given where their lowest configuration's differs. A dipole is positive if the second atom's end is. The next configuration's energy is over the lowest's, and is given only where one that was run lies within 1 eV. It has to differ in its numbers of σ, π, δ or φ electrons, or of doubly filled orbitals.", "values": [{"distance_Å": 0.1, "screening": 0.425, "electrons": "27 σ, 32 π, 16 δ, 4 φ", "spin": 1, "S²": 0.75, "highest_filled_level_eV": -6.13, "dipole_D": 0.11, "starts_tried": 7}, {"distance_Å": 0.125, "screening": 0.363, "electrons": "27 σ, 32 π, 16 δ, 4 φ", "spin": 1, "S²": 0.75, "highest_filled_level_eV": -6.15, "dipole_D": 0.13, "starts_tried": 8}, {"distance_Å": 0.15, "screening": 0.31, "electrons": "27 σ, 32 π, 16 δ, 4 φ", "spin": 1, "S²": 0.75, "highest_filled_level_eV": -6.14, "dipole_D": 0.16, "starts_tried": 8}, {"distance_Å": 0.2, "screening": 0.229, "electrons": "27 σ, 32 π, 16 δ, 4 φ", "spin": 1, "S²": 0.75, "highest_filled_level_eV": -5.94, "dipole_D": 0.22, "next_configuration_eV": 0.95, "starts_tried": 8}, {"distance_Å": 0.25, "screening": 0.174, "electrons": "27 σ, 32 π, 16 δ, 4 φ", "spin": 1, "S²": 0.75, "highest_filled_level_eV": -5.78, "dipole_D": 0.28, "next_configuration_eV": 0.72, "starts_tried": 8}, {"distance_Å": 0.3, "screening": 0.137, "electrons": "27 σ, 32 π, 16 δ, 4 φ", "spin": 1, "S²": 0.75, "highest_filled_level_eV": -5.56, "dipole_D": 0.37, "next_configuration_eV": 0.39, "starts_tried": 8}, {"distance_Å": 0.35, "screening": 0.11, "electrons": "28 σ, 32 π, 15 δ, 4 φ", "spin": 1, "S²": 0.75, "highest_filled_level_eV": -6.56, "dipole_D": 0.73, "next_configuration_eV": 0.02, "starts_tried": 8}, {"distance_Å": 0.4, "screening": 0.0883, "electrons": "28 σ, 32 π, 15 δ, 4 φ", "spin": 1, "S²": 0.75, "highest_filled_level_eV": -6.59, "dipole_D": 0.87, "next_configuration_eV": 0.41, "starts_tried": 8}, {"distance_Å": 0.45, "screening": 0.0713, "electrons": "28 σ, 32 π, 15 δ, 4 φ", "spin": 1, "S²": 0.75, "highest_filled_level_eV": -6.6, "dipole_D": 0.98, "next_configuration_eV": 0.76, "starts_tried": 8}, {"distance_Å": 0.5, "screening": 0.0576, "electrons": "28 σ, 32 π, 15 δ, 4 φ", "spin": 1, "S²": 0.75, "highest_filled_level_eV": -6.61, "dipole_D": 1.08, "starts_tried": 7}, {"distance_Å": 0.6, "screening": 0.0381, "electrons": "28 σ, 32 π, 15 δ, 4 φ", "spin": 1, "S²": 0.75, "highest_filled_level_eV": -6.38, "dipole_D": 1.21, "starts_tried": 7}, {"distance_Å": 0.7, "screening": 0.0255, "electrons": "28 σ, 32 π, 15 δ, 4 φ", "spin": 1, "S²": 0.75, "highest_filled_level_eV": -6.14, "dipole_D": 1.23, "starts_tried": 7}, {"distance_Å": 0.8, "screening": 0.0171, "electrons": "28 σ, 32 π, 15 δ, 4 φ", "spin": 1, "S²": 0.75, "highest_filled_level_eV": -5.99, "dipole_D": 1.15, "starts_tried": 8}, {"distance_Å": 0.9, "screening": 0.0114, "electrons": "28 σ, 32 π, 15 δ, 4 φ", "spin": 1, "S²": 0.75, "highest_filled_level_eV": -5.88, "dipole_D": 1.0, "starts_tried": 8}, {"distance_Å": 1.0, "screening": 0.00737, "electrons": "28 σ, 32 π, 15 δ, 4 φ", "spin": 1, "S²": 0.76, "highest_filled_level_eV": -5.78, "dipole_D": 0.83, "starts_tried": 12}, {"distance_Å": 1.1, "screening": 0.00468, "electrons": "28 σ, 32 π, 15 δ, 4 φ", "spin": 1, "S²": 0.76, "highest_filled_level_eV": -5.61, "dipole_D": 0.64, "starts_tried": 12}, {"distance_Å": 1.2, "screening": 0.00293, "electrons": "28 σ, 32 π, 15 δ, 4 φ", "spin": 1, "S²": 0.76, "highest_filled_level_eV": -5.44, "dipole_D": 0.46, "starts_tried": 14}, {"distance_Å": 1.3, "screening": 0.00185, "electrons": "28 σ, 32 π, 15 δ, 4 φ", "spin": 1, "S²": 0.77, "highest_filled_level_eV": -5.3, "dipole_D": 0.29, "starts_tried": 14}, {"distance_Å": 1.4, "screening": 0.00123, "electrons": "28 σ, 32 π, 15 δ, 4 φ", "spin": 1, "S²": 0.78, "highest_filled_level_eV": -5.18, "dipole_D": 0.11, "next_configuration_eV": 0.95, "starts_tried": 15}, {"distance_Å": 1.5, "screening": 0.000919, "electrons": "28 σ, 32 π, 15 δ, 4 φ", "spin": 1, "S²": 0.84, "highest_filled_level_eV": -5.1, "dipole_D": -0.12, "spin_in_other_methods": {"Hartree–Fock": 3}, "next_configuration_eV": 0.5, "starts_tried": 15}, {"distance_Å": 1.6, "screening": 0.000795, "electrons": "28 σ, 32 π, 15 δ, 4 φ", "spin": 1, "S²": 1.02, "highest_filled_level_eV": -5.09, "dipole_D": -0.47, "spin_in_other_methods": {"Hartree–Fock": 3}, "next_configuration_eV": 0.13, "starts_tried": 22}, {"distance_Å": 1.8, "screening": 0.000486, "electrons": "28 σ, 32 π, 15 δ, 4 φ", "spin": 3, "S²": 3.76, "highest_filled_level_eV": -4.93, "dipole_D": -1.5, "next_configuration_eV": 0.1, "starts_tried": 24}, {"distance_Å": 2.0, "screening": 0.000305, "electrons": "28 σ, 32 π, 15 δ, 4 φ", "spin": 3, "S²": 3.75, "highest_filled_level_eV": -4.84, "dipole_D": -1.13, "next_configuration_eV": 0.03, "starts_tried": 24}, {"distance_Å": 2.2, "screening": 0.00021, "electrons": "29 σ, 31 π, 15 δ, 4 φ", "spin": 3, "S²": 3.75, "highest_filled_level_eV": -5.21, "dipole_D": -0.88, "next_configuration_eV": 0.0, "starts_tried": 24}, {"distance_Å": 2.4, "screening": 0.000136, "electrons": "29 σ, 31 π, 15 δ, 4 φ", "spin": 3, "S²": 3.75, "highest_filled_level_eV": -5.2, "dipole_D": -0.62, "next_configuration_eV": 0.02, "starts_tried": 24}, {"distance_Å": 2.6, "screening": 9.01e-05, "electrons": "29 σ, 31 π, 15 δ, 4 φ", "spin": 3, "S²": 3.75, "highest_filled_level_eV": -5.2, "dipole_D": -0.42, "next_configuration_eV": 0.03, "starts_tried": 24}, {"distance_Å": 2.8, "screening": 6.13e-05, "electrons": "29 σ, 31 π, 15 δ, 4 φ", "spin": 3, "S²": 3.75, "highest_filled_level_eV": -5.2, "dipole_D": -0.28, "next_configuration_eV": 0.03, "starts_tried": 22}]}, "convergence_with_the_basis": [{"distance_Å": 0.2, "r²SCAN_eV": {"double_zeta": 2540.4, "triple_zeta": 2535.3, "quadruple_zeta": 2534.5}, "triple_over_quadruple_in_%": 0.0}, {"distance_Å": 0.5, "r²SCAN_eV": {"double_zeta": 258.0, "triple_zeta": 255.6, "quadruple_zeta": 254.9}, "triple_over_quadruple_in_%": 0.3}, {"distance_Å": 0.9, "r²SCAN_eV": {"double_zeta": 28.48, "triple_zeta": 27.97, "quadruple_zeta": 27.89}, "triple_over_quadruple_in_%": 0.3}, {"distance_Å": 1.3, "r²SCAN_eV": {"double_zeta": 3.219, "triple_zeta": 3.15, "quadruple_zeta": 3.145}, "triple_over_quadruple_in_%": 0.2}], "against_VASP": {"about": "How close VASP's PAW files can come. These are other runs than those above: r²SCAN without spin and with Fermi smearing of 0.3 eV, for the pair and its atoms, so that both codes treat spin and occupations alike. The values are free energies. VASP had its PBE-made files, a cubic box of 11 Å and the stated cutoff. Its error is against PySCF with all electrons, and includes those of its frozen cores, its overlapping spheres, its cutoff and its box, and that of PySCF's basis. The box's reached 3.5% in tests with Cs, at 3 eV. VASP's error is given as a percentage only where the all-electron repulsion is over 3 eV. A null is a run that didn't converge or finish, as VASP's may not where its spheres overlap far.", "values": [{"distance_Å": 0.6, "all_electrons_eV": 140.3, "VASP_eV": {"He and Ir at 400 eV": 112.4, "He_GW and Ir_sv_GW at 900 eV": 155.4}, "error_in_%": {"He and Ir at 400 eV": -19.9, "He_GW and Ir_sv_GW at 900 eV": 10.8}}, {"distance_Å": 0.7, "all_electrons_eV": 80.31, "VASP_eV": {"He and Ir at 400 eV": 69.59, "He_GW and Ir_sv_GW at 900 eV": 91.38}, "error_in_%": {"He and Ir at 400 eV": -13.3, "He_GW and Ir_sv_GW at 900 eV": 13.8}}, {"distance_Å": 0.8, "all_electrons_eV": 46.89, "VASP_eV": {"He and Ir at 400 eV": 42.13, "He_GW and Ir_sv_GW at 900 eV": 53.15}, "error_in_%": {"He and Ir at 400 eV": -10.1, "He_GW and Ir_sv_GW at 900 eV": 13.4}}, {"distance_Å": 0.9, "all_electrons_eV": 27.37, "VASP_eV": {"He and Ir at 400 eV": 24.97, "He_GW and Ir_sv_GW at 900 eV": 30.25}, "error_in_%": {"He and Ir at 400 eV": -8.8, "He_GW and Ir_sv_GW at 900 eV": 10.5}}, {"distance_Å": 1.0, "all_electrons_eV": 15.74, "VASP_eV": {"He and Ir at 400 eV": 14.59, "He_GW and Ir_sv_GW at 900 eV": 16.83}, "error_in_%": {"He and Ir at 400 eV": -7.3, "He_GW and Ir_sv_GW at 900 eV": 7.0}}, {"distance_Å": 1.1, "all_electrons_eV": 8.819, "VASP_eV": {"He and Ir at 400 eV": 8.425, "He_GW and Ir_sv_GW at 900 eV": 9.17}, "error_in_%": {"He and Ir at 400 eV": -4.5, "He_GW and Ir_sv_GW at 900 eV": 4.0}}, {"distance_Å": 1.2, "all_electrons_eV": 4.788, "VASP_eV": {"He and Ir at 400 eV": 4.763, "He_GW and Ir_sv_GW at 900 eV": 4.896}, "error_in_%": {"He and Ir at 400 eV": -0.5, "He_GW and Ir_sv_GW at 900 eV": 2.3}}, {"distance_Å": 1.3, "all_electrons_eV": 2.52, "VASP_eV": {"He and Ir at 400 eV": 2.618, "He_GW and Ir_sv_GW at 900 eV": 2.568}}, {"distance_Å": 1.4, "all_electrons_eV": 1.31, "VASP_eV": {"He and Ir at 400 eV": 1.419, "He_GW and Ir_sv_GW at 900 eV": 1.34}}, {"distance_Å": 1.5, "all_electrons_eV": 0.714, "VASP_eV": {"He and Ir at 400 eV": 0.797, "He_GW and Ir_sv_GW at 900 eV": 0.734}}, {"distance_Å": 1.6, "all_electrons_eV": 0.453, "VASP_eV": {"He and Ir at 400 eV": 0.506, "He_GW and Ir_sv_GW at 900 eV": 0.466}}, {"distance_Å": 1.8, "all_electrons_eV": 0.327, "VASP_eV": {"He and Ir at 400 eV": 0.349, "He_GW and Ir_sv_GW at 900 eV": 0.334}}]}, "notes_on_the_results": {"doubts": ["CCSD(T) isn't given at 2.4 Å, where it probably missed its lowest state.", "At 1.5, 2.2 Å a coupled-cluster amplitude is over 0.25, so one determinant describes the pair poorly, and MP2 and CCSD(T) are less sure there."]}, "run_times": ["a free atom's levels in PySCF, in r²SCAN and then Hartree–Fock, to choose its frozen core, 2 runs (1 atoms): 2 to 10 s each on 16 vCPUs (AMD EPYC).", "all-electron runs of a free atom in PySCF: a search of its configurations in r²SCAN, and then LDA, PBE0, ωB97M-V, Hartree–Fock, MP2 and CCSD(T), 2 runs (1 atoms): 6 to 357 s each on 16 vCPUs (AMD EPYC).", "all-electron runs of the pair at each distance in PySCF: a search of its configurations in r²SCAN, and then LDA, PBE0, ωB97M-V, Hartree–Fock, MP2 and CCSD(T) (2 atoms): 4,010 s on 32 vCPUs (Intel Xeon).", "a search of the pair's configurations, in all-electron Hartree–Fock in PySCF (2 atoms): 2,769 s on 16 vCPUs (Intel Xeon).", "all-electron runs of a free atom in PySCF, from each high-spin filling of its s and d orbitals: r²SCAN, LDA, PBE0, ωB97M-V, Hartree–Fock, MP2 and CCSD(T) (1 atoms): 958 s on 16 vCPUs (AMD EPYC).", "all-electron r²SCAN single points without spin in PySCF, of the pair and its atoms (2 atoms): 85 s on 16 vCPUs (AMD EPYC)."]}